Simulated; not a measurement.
{"material": "amorphous SiO₂/largely crystalline HfO₂ with an oxide layer of 75% Dy and 25% B", "family": "dipole layers between amorphous silica and largely crystalline hafnia", "design": {"dopant": "Dy", "codopant": "B", "share": 25}, "added_cations_1e14_per_cm2": {"B": 1.81, "Dy": 5.44}, "method": "Learned potentials made this structure. NEP89 quenched the two films, and PET-MAD relaxed them, and then, with every mass set to 25 u, melted the middle of the stack at 5000 K, held it at 3200 K for 4.5 ps, cooled it to 1400 K in 9 ps and then to 100 K, and relaxed it. r²SCAN in our DFT code at 500 eV (PAW, Γ point, dipole correction) then relaxed it for up to 12 steps, towards 0.12 eV/Å. Atoms tagged 0 stayed where the potentials put them, and those tagged 2 moved as one body. The undoped stacks' and crystalline oxides' values were calculated beforehand in our DFT code, with the same PAW files. A threshold shift is the vacuum step of a blank, which is the same stack with a layer of HfO₂, less this stack's. The learned potential is poor for open 4f shells, so it melted Y in place of Dy, and only the DFT relaxation tells the two apart. There Dy is trivalent, with its 4f electrons held in the core, so their levels are left out of the gap.", "check_against_measurements": "This method missed its check: for six elements, differences between mean shifts were 0.32 V off, where 0.25 was allowed and predicting no change gives 0.44. That supports a large change's direction, and not its size. The other quantities are unchecked. No measured shift was compared for B. Measured with Dy alone, in other stacks: about −0.25 V from a 1 nm cap, of which an unknown share reached the interface (Van Elshocht et al., Journal of Vacuum Science and Technology B 27, 209, 2009).", "limits": "There is no silicon channel, gate metal or fixed charge, and the layer was put at the interface by hand. The potentials have no explicit long-range electrostatics. PET-MAD's energies favour large dipoles more than r²SCAN's do, so it probably exaggerates differences between layers. The slab's free faces can set its gap. The melt's height is fixed by an assumed volume for each oxide, which the added thickness mostly repeats.", "note": "This is one small glass. Its step scatters from glass to glass by 0.6 to 1.2 V, depending on the layer, so only the mean of many is a prediction. A state's shares are as our DFT code divides it among the atoms, and another division would give other shares.", "caution": "Some of these results are doubtful; see the notes after them.", "zero_of_the_shifts": "The blank only adds HfO₂ to HfO₂, which should shift nothing, yet its vacuum step lies 0.26 ± 0.05 V from that of the stack with no layer, for an unknown cause. So the zero of these shifts is unsure by about that much, and those from the blank were mostly more negative than the measured ones. This layer's mean shift is negative from the blank and positive from the stack with no layer, so the calculation doesn't show which way it moves a threshold.", "threshold_shift_of_all_cells_V": {"mean": -0.259, "standard_error": 0.069, "cells": 128, "mean_from_the_stack_with_no_layer": 0.006}, "r2SCAN": {"vacuum_step_hafnia_less_silica_eV": -1.148, "slab_gap_eV": 3.871, "highest_filled_state_shares": {"O": 0.95, "Si": 0.01, "Hf": 0.03, "B": 0.0, "Dy": 0.01}, "lowest_empty_state_shares": {"O": 0.48, "Si": 0.0, "Hf": 0.52, "B": 0.0, "Dy": 0.0}, "threshold_shift_V": -0.706, "largest_force_left_eV_per_angstrom": 0.097, "dopants": {"B": {"effective_coordination_number": 2.97, "oxygen_bond_angstrom": 1.373, "share_of_its_oxygens_on_Si": 0.33, "share_of_its_oxygens_on_Hf": 0.5}, "Dy": {"effective_coordination_number": 4.96, "oxygen_bond_angstrom": 2.254, "share_of_its_oxygens_on_Si": 0.56, "share_of_its_oxygens_on_Hf": 0.56}}, "Si_O_Si_bridges": 40, "oxygens_on_one_Si": 16, "O_O_bonds": 0}, "structure_from_the_learned_potentials": {"cell_angstrom": [10.5, 10.5, 29.0], "elements": "O O O O O O O O O O Si O O Si O Si O Si Si Si O O Si O Si Si O O O O O O O O O Si Si Si Si O O O O Si Si Si Si O O O O O O Si O Si Si Si O Si Si O O O Si O O O O O O O Hf O O Hf O O O Hf Hf O Hf O Hf Hf Hf Hf O Hf O O Hf O O O Hf Hf Hf O O O O O O O O O O O O Hf Hf O Hf Hf O O O Hf O O Hf O O O O O Hf O O O O O O Hf O O Hf O O O O Hf B O O O Dy Dy O O O Dy O O O Dy O O Dy O B Dy", "tags": "00000010100110011001011100111000000101111111001101010010101110101011111111121122221111221121212211222221111222121122121111112121212212212211222211111111111111111111", "positions_angstrom": [[5.554, 1.892, 6.197], [6.562, 4.452, 5.688], [10.26, 9.547, 7.634], [0.335, 1.472, 8.753], [4.855, 10.169, 7.561], [3.696, 0.195, 5.22], [1.994, 5.315, 12.319], [0.95, 10.071, 5.307], [8.681, 1.691, 15.099], [6.982, 8.707, 7.662], [5.445, 3.518, 6.491], [2.87, 9.567, 16.061], [3.528, 3.365, 11.242], [2.313, 3.588, 6.124], [0.058, 5.784, 7.9], [3.536, 7.313, 9.714], [4.167, 4.237, 13.889], [0.138, 5.9, 6.285], [1.889, 1.726, 8.356], [7.442, 8.236, 12.732], [4.656, 7.613, 8.466], [1.988, 7.078, 9.218], [0.886, 0.121, 11.677], [8.453, 7.692, 11.568], [2.177, 0.62, 5.681], [10.296, 10.442, 8.963], [7.819, 4.164, 16.045], [3.979, 0.562, 11.682], [8.962, 2.483, 11.703], [8.821, 9.131, 5.604], [3.919, 3.954, 6.033], [5.776, 3.847, 8.081], [0.394, 7.495, 5.935], [2.238, 0.575, 7.289], [6.264, 9.827, 5.421], [3.486, 9.517, 12.074], [7.304, 8.705, 6.049], [3.136, 1.78, 11.032], [0.766, 5.96, 9.316], [1.818, 3.961, 15.41], [7.819, 3.509, 9.527], [7.137, 5.773, 10.236], [3.6, 8.554, 10.732], [2.675, 4.751, 11.008], [7.601, 5.665, 6.131], [6.919, 4.729, 8.885], [7.533, 2.736, 10.952], [4.201, 8.912, 13.325], [7.612, 5.646, 7.753], [3.888, 5.861, 10.531], [9.173, 5.46, 5.684], [8.762, 10.33, 9.64], [2.057, 3.175, 7.672], [10.387, 9.056, 6.091], [0.698, 9.918, 10.216], [5.102, 0.3, 6.077], [8.296, 2.669, 16.346], [5.566, 8.991, 8.427], [1.567, 4.633, 9.836], [7.358, 10.289, 10.534], [8.587, 6.155, 11.104], [7.103, 7.134, 5.594], [7.366, 1.64, 17.245], [1.957, 2.213, 5.258], [3.386, 3.473, 15.041], [1.336, 4.87, 5.774], [6.12, 9.458, 9.858], [4.736, 0.756, 18.09], [1.605, 1.59, 11.531], [9.992, 6.199, 10.264], [3.058, 1.573, 9.439], [8.87, 5.31, 12.453], [4.842, 5.374, 16.995], [4.721, 8.132, 17.687], [8.254, 6.972, 20.104], [1.337, 7.27, 22.247], [5.988, 6.424, 15.711], [6.327, 3.493, 19.015], [8.337, 5.904, 23.723], [10.087, 4.605, 23.352], [4.84, 2.021, 22.25], [4.84, 5.901, 23.719], [10.283, 2.816, 19.05], [8.467, 1.758, 20.028], [4.029, 0.64, 16.207], [1.52, 5.736, 16.671], [6.585, 9.853, 23.349], [6.59, 4.608, 23.35], [10.397, 0.667, 18.71], [6.298, 8.104, 18.799], [6.586, 8.381, 21.957], [9.824, 2.762, 17.086], [1.336, 2.019, 22.251], [9.001, 4.37, 19.702], [1.336, 8.71, 23.772], [8.335, 0.652, 23.727], [1.238, 9.676, 17.405], [9.207, 10.297, 19.904], [10.085, 9.855, 23.35], [3.088, 3.13, 21.966], [10.088, 3.131, 21.964], [8.334, 8.71, 23.769], [4.841, 3.461, 23.776], [1.631, 7.619, 17.518], [4.906, 7.566, 20.151], [3.386, 5.705, 18.361], [0.697, 4.712, 18.436], [4.834, 0.652, 23.722], [10.087, 8.38, 21.96], [3.087, 8.382, 21.96], [1.328, 7.088, 20.151], [8.337, 7.269, 22.245], [3.087, 7.518, 19.124], [7.27, 9.944, 19.268], [4.836, 7.269, 22.245], [3.088, 4.605, 23.352], [1.453, 2.202, 20.062], [1.338, 5.9, 23.72], [2.188, 1.125, 17.46], [7.116, 5.019, 19.88], [9.413, 6.63, 17.666], [2.498, 9.585, 19.2], [10.177, 6.119, 19.546], [4.317, 3.518, 16.414], [8.338, 3.462, 23.777], [0.021, 2.688, 13.492], [10.084, 5.852, 21.764], [9.856, 8.72, 18.645], [8.337, 2.018, 22.252], [4.723, 1.813, 20.221], [1.337, 3.459, 23.78], [3.08, 0.603, 21.765], [0.031, 5.978, 15.333], [3.087, 5.854, 21.766], [10.083, 0.603, 21.767], [3.039, 0.993, 19.428], [4.837, 8.709, 23.773], [6.584, 0.603, 21.766], [6.408, 1.495, 19.075], [6.436, 6.085, 18.352], [1.334, 0.65, 23.724], [6.589, 5.853, 21.762], [6.59, 3.132, 21.963], [3.086, 9.856, 23.35], [9.072, 7.946, 17.828], [10.397, 10.219, 16.056], [6.868, 1.317, 10.582], [1.885, 9.64, 12.458], [8.168, 6.312, 15.694], [0.263, 4.869, 13.45], [10.071, 0.544, 12.539], [3.092, 1.85, 14.838], [7.293, 9.76, 12.101], [5.417, 5.188, 12.427], [8.039, 8.376, 14.268], [7.928, 8.351, 17.17], [5.66, 10.124, 15.609], [4.562, 8.102, 15.23], [6.521, 3.55, 11.865], [3.328, 6.205, 15.852], [0.604, 1.744, 15.45], [6.248, 7.146, 12.861], [9.81, 1.934, 12.592], [7.933, 10.178, 15.601]]}, "structure_after_r2SCAN": {"cell_angstrom": [10.5, 10.5, 29.0], "elements": "O O O O O O O O O O Si O O Si O Si O Si Si Si O O Si O Si Si O O O O O O O O O Si Si Si Si O O O O Si Si Si Si O O O O O O Si O Si Si Si O Si Si O O O Si O O O O O O O Hf O O Hf O O O Hf Hf O Hf O Hf Hf Hf Hf O Hf O O Hf O O O Hf Hf Hf O O O O O O O O O O O O Hf Hf O Hf Hf O O O Hf O O Hf O O O O O Hf O O O O O O Hf O O Hf O O O O Hf B O O O Dy Dy O O O Dy O O O Dy O O Dy O B Dy", "tags": "00000010100110011001011100111000000101111111001101010010101110101011111111121122221111221121212211222221111222121122121111112121212212212211222211111111111111111111", "positions_angstrom": [[5.554, 1.892, 6.197], [6.562, 4.452, 5.688], [10.26, 9.547, 7.634], [0.335, 1.472, 8.753], [4.855, 10.169, 7.561], [3.696, 0.195, 5.22], [2.064, 5.452, 12.199], [0.95, 10.071, 5.307], [8.738, 1.937, 14.709], [6.982, 8.707, 7.662], [5.445, 3.518, 6.491], [2.946, 9.832, 15.712], [3.564, 3.37, 11.205], [2.313, 3.588, 6.124], [0.058, 5.784, 7.9], [3.518, 7.32, 9.665], [4.258, 4.456, 13.664], [0.138, 5.9, 6.285], [1.889, 1.726, 8.356], [7.618, 8.407, 12.517], [4.656, 7.613, 8.466], [1.969, 7.041, 9.2], [0.895, 0.161, 11.676], [8.534, 7.84, 11.27], [2.177, 0.62, 5.681], [10.296, 10.442, 8.963], [7.873, 4.416, 15.59], [4.006, 0.57, 11.626], [8.966, 2.472, 11.572], [8.821, 9.131, 5.604], [3.919, 3.954, 6.033], [5.776, 3.847, 8.081], [0.394, 7.495, 5.935], [2.238, 0.575, 7.289], [6.264, 9.827, 5.421], [3.475, 9.532, 11.954], [7.304, 8.705, 6.049], [3.171, 1.798, 10.986], [0.789, 5.885, 9.314], [1.878, 4.159, 15.14], [7.882, 3.56, 9.477], [7.116, 5.806, 10.216], [3.507, 8.632, 10.578], [2.773, 4.776, 10.963], [7.601, 5.665, 6.131], [6.919, 4.729, 8.885], [7.534, 2.768, 10.872], [4.248, 8.808, 13.086], [7.612, 5.646, 7.753], [3.965, 5.893, 10.468], [9.173, 5.46, 5.684], [8.735, 10.415, 9.534], [2.057, 3.175, 7.672], [10.387, 9.056, 6.091], [0.63, 9.911, 10.25], [5.102, 0.3, 6.077], [8.351, 2.937, 15.929], [5.566, 8.991, 8.427], [1.655, 4.591, 9.796], [7.349, 10.396, 10.412], [8.561, 6.241, 11.043], [7.103, 7.134, 5.594], [7.391, 1.97, 16.847], [1.957, 2.213, 5.258], [3.431, 3.662, 14.755], [1.336, 4.87, 5.774], [6.12, 9.475, 9.853], [4.795, 1.01, 17.734], [1.632, 1.599, 11.45], [10.038, 5.994, 10.354], [3.093, 1.575, 9.398], [8.675, 5.566, 12.519], [4.99, 5.447, 16.764], [4.733, 8.52, 17.354], [8.26, 7.374, 19.684], [1.354, 7.696, 21.814], [6.05, 6.553, 15.44], [6.259, 3.944, 18.448], [8.354, 6.331, 23.289], [10.104, 5.031, 22.918], [4.857, 2.447, 21.817], [4.857, 6.328, 23.286], [10.284, 3.182, 18.659], [8.475, 2.168, 19.606], [4.129, 0.894, 15.83], [1.606, 5.96, 16.322], [6.602, 10.28, 22.916], [6.607, 5.035, 22.916], [10.407, 1.03, 18.32], [6.335, 8.512, 18.42], [6.603, 8.808, 21.524], [9.86, 3.069, 16.692], [1.353, 2.446, 21.818], [8.994, 4.768, 19.27], [1.353, 9.136, 23.339], [8.352, 1.078, 23.293], [1.337, 9.916, 17.024], [9.233, 10.665, 19.496], [10.102, 10.282, 22.917], [3.105, 3.557, 21.532], [10.104, 3.558, 21.53], [8.351, 9.137, 23.336], [4.858, 3.888, 23.343], [1.706, 7.86, 17.141], [4.943, 7.96, 19.766], [3.548, 5.962, 18.094], [0.722, 5.059, 18.071], [4.851, 1.078, 23.288], [10.104, 8.807, 21.526], [3.104, 8.809, 21.526], [1.336, 7.464, 19.739], [8.354, 7.696, 21.811], [3.15, 7.789, 18.765], [7.297, 10.355, 18.882], [4.853, 7.696, 21.812], [3.105, 5.031, 22.919], [1.471, 2.569, 19.642], [1.355, 6.327, 23.287], [2.224, 1.409, 17.059], [7.115, 5.375, 19.477], [9.395, 6.988, 17.222], [2.529, 9.908, 18.824], [10.184, 6.522, 19.106], [4.354, 3.596, 16.132], [8.355, 3.888, 23.343], [0.112, 2.914, 13.228], [10.102, 6.279, 21.331], [9.871, 9.033, 18.267], [8.354, 2.445, 21.818], [4.731, 2.259, 19.779], [1.354, 3.885, 23.346], [3.097, 1.03, 21.332], [0.127, 6.211, 15.007], [3.104, 6.28, 21.332], [10.1, 1.029, 21.333], [3.062, 1.334, 19.012], [4.854, 9.136, 23.34], [6.601, 1.03, 21.332], [6.413, 1.883, 18.658], [6.462, 6.483, 18.013], [1.351, 1.077, 23.291], [6.606, 6.28, 21.329], [6.607, 3.558, 21.529], [3.103, 10.283, 22.917], [9.065, 8.3, 17.418], [10.447, 10.461, 15.737], [6.808, 1.403, 10.417], [1.904, 9.681, 12.44], [8.235, 6.554, 15.234], [0.255, 5.077, 13.187], [10.136, 0.66, 12.584], [3.118, 2.062, 14.454], [7.422, 9.945, 11.993], [5.635, 5.371, 12.342], [8.311, 8.541, 13.995], [7.917, 8.74, 16.806], [5.74, 10.369, 15.224], [4.621, 8.241, 15.051], [6.558, 3.592, 11.799], [3.456, 6.329, 15.611], [0.708, 1.97, 15.162], [6.43, 7.35, 12.718], [9.849, 2.05, 12.492], [8.011, 10.426, 15.17]]}, "notes_on_the_results": {"known_limit": "Where our DFT code holds a lanthanide's 4f shell in the core, it uses pslibrary's PAW files with an added f projector. That projector was set by agreement with VASP, so a repeat in VASP isn't wholly independent. "}, "run_times": ["melt and quench of 2 cells with the learned potential PET-MAD, 64 runs (164 atoms): 3,274 to 5,510 s each on 4 vCPUs (AMD EPYC).", "r²SCAN relaxation in our DFT code, 128 runs (164 atoms): 138 to 979 s each on 16 vCPUs (AMD EPYC, Intel Xeon).", "HSE06 single point in our DFT code, 4 runs (164 atoms): 504 to 807 s each on 16 vCPUs (AMD EPYC)."]}